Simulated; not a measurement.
{"formula": "Rb2YScTe4", "space_group": "P2/m", "property": "point defect", "of": {"defect": "Mn on Sc's site"}, "method": {"name": "r²SCAN+rVV10 supercell at one k-point, searched from several starting structures in PBEsol, corrected for its size, and set against HSE06's band edges", "program": "VASP 6.6.1, with our DFT code for the band edges and the permittivity, and pydefect 0.10.1 for the correction", "known_error": "Twenty-nine levels of Ti to Cu, nearly all in tetrahedral semiconductors, were 0.2 eV from measured ones on average, but both in gaps of over 3.5 eV were 0.8 too high; formation energies were 0.5 eV off for Schottky and Frenkel pairs, nearly all in halides, and a like calculation of neutral oxygen vacancies was 0.8 eV off."}, "notes": ["Charges from +4 to −2 were calculated, in a supercell of 48 atoms whose images lie 9.8 Å apart. There, at one mean-value k-point, away from Γ, VASP relaxed 41 defect structures with PBEsol, and then, with r²SCAN+rVV10, the best at each charge that the defect held. A relaxation stops, often at its first step in the second functional, once it is predicted to gain under 4 meV more in the first or 8 meV in the second, and that gain is counted. One that runs out of steps may have up to 50 meV left. The size correction (after Kumagai and Oba) uses a static permittivity of 7.7 to 15.2 by axis.", "Where Mn has a partly filled d or f shell, its levels are less sure, since r²SCAN misplaces such a shell.", "The remaining notes are on the crystal's structure and ground state.", "The gap in r²SCAN+rVV10 is typically 20 to 30% too narrow, by our tests.", "With spin–orbit coupling a gap in r²SCAN+rVV10 is usually too narrow, so it needn't be nearer the real one than the gap without."], "caution": "Some of these results are doubtful; see the notes after them.", "values": {"host_band_gap_eV": 1.76, "stable_charges": [1, 0, -1], "transition_levels": [{"charges": "+1/0", "above_valence_band_eV": 0.06, "below_conduction_band_eV": 1.7}, {"charges": "0/-1", "above_valence_band_eV": 0.41, "below_conduction_band_eV": 1.35}], "formation_energy_with_fermi_level_at_valence_band_top_eV": {"+1": 0.87, "0": 0.94, "-1": 1.34}, "formation_energy_with_fermi_level_in_mid_gap_eV": 0.46, "growth_for_these_energies": {"favours_the_defect": "most", "chemical_potentials_from_elements_at_0_K_eV": {"Mn": -1.26, "Sc": -3.68}, "in_equilibrium_with": ["the phases into which the crystal would decompose, in its place", "solid RbScTe₂ (structure by analogy)", "solid Rb₂Te₃ from the Materials Project", "solid Rb₂Te₅ from the Materials Project", "solid Rb₂Mn₃Te₄ from the Materials Project"]}, "unpaired_electrons": {"+1": 3, "0": 4, "-1": 5}, "capture_of_a_carrier": {"charge_before": 0, "captures": "electron", "zero_phonon_line_eV": 1.36, "relaxation_energy_eV": 0.33, "mean_phonon_energy_meV": 14, "huang_rhys_factor": null, "classical_barrier_to_nonradiative_capture_eV": null, "emission_peak_if_radiative_eV": 1.02, "emission_width_at_300_K_eV": 0.31}}, "structure": {"cell": {"a": 7.622, "b": 4.396, "c": 8.789, "beta": 106.77}, "sites": [["Rb", "1a", 0, 0, 0], ["Rb", "1e", 0.5, 0.5, 0], ["Y", "1f", 0, 0.5, 0.5], ["Sc", "1g", 0.5, 0, 0.5], ["Te", "2m", 0.2433, 0, 0.6993], ["Te", "2n", 0.2786, 0.5, 0.306]], "relaxed_in": "r²SCAN+rVV10", "starting_structure": "a calculated one from the Alexandria database"}, "ground_state": {"method": "r²SCAN+rVV10", "program": "our DFT code", "energy_above_hull_meV_per_atom": 8, "magnetic_order": "none"}, "notes_on_the_results": {"notes": ["Aligned by the mean electrostatic potential, HSE06's valence-band top lies 0.20 eV below r²SCAN+rVV10's, and its conduction-band bottom 0.25 eV above r²SCAN+rVV10's, whose gap is 1.31 eV with the supercell's settings. These values leave out spin–orbit coupling, which narrows the ground state's gap by 0.29 eV. Unless it is said below, a deep level stays put while those edges move, so its depth changes by that edge's shift.", "At a charge of +1, with three unpaired electrons and 84% of the atoms' spin on one Mn, it has 6 Te at 2.82 to 2.85 Å, where Sc had 6 Te at 2.98 Å. At a charge of 0, with four unpaired electrons and 90% of the atoms' spin on one Mn, it has 6 Te at 2.85 to 3.05 Å, where Sc had 6 Te at 2.98 Å. At a charge of −1, with five unpaired electrons and 96% of the atoms' spin on one Mn, it has 6 Te at 3.01 Å, where Sc had 6 Te at 2.98 Å.", "These energies put the crystal 8 meV per atom above its competing phases of other formulas, which is within the functional's error, so it is taken as level with them, which narrows the chemical potentials' range or fixes them.", "At a charge of 0 the defect can capture an electron from the conduction-band bottom, which frees 1.36 eV. The atoms then move, by 4.1 amu^½ Å in mass-weighted distance, and give 0.33 eV to phonons, so the emission peaks at 1.02 eV. Of that relaxation, 0.11 eV is the correction for the cell's size, mostly for the ions' polarisation beyond it. The motion and its forces are only those within the cell. By the forces that set off that motion, the phonons' mean energy is 14 meV. That makes the band 0.16 eV wide at half its height in the cold, and 0.31 eV at 300 K. The classical barrier to capture and the Huang–Rhys factor are too sensitive to the small forces that were left on the initial structure to be given. Any error in HSE06's gap passes into these energies. Stiff modes rule the phonons' mean energy, so a Huang–Rhys factor made from it would be a lower bound. This isn't the light of a transition within Mn's own d or f shells, which wasn't calculated. In our tests in GaN, this method's emission peaks were 0.15 to 0.9 eV too low.", "With the Fermi level at the valence-band top, the formation energy is 5.48 eV at a charge of +4, 3.91 eV at +2 and 6.52 eV at −2. By these runs those charges are never stable, and in a larger cell the defect may not keep them.", "Elemental Mn is taken as antiferromagnetic, body-centred cubic δ-Mn. That came out below α-Mn, the real form at room temperature, in the collinear magnetic orders that we calculated. With the Fermi level less than 0.42 eV below the conduction-band bottom its energy is below zero, so it would form until it had pushed the Fermi level back.", "The level (+1/0) lies inside r²SCAN's own valence band, and would leave the gap if it moved with that edge to HSE06's. The level (+1/0) lies so near the valence-band top that the charge +1 may not be stable. Only the nearest neighbours are listed, so longer bonds may be left out."]}, "run_times": {"this_property": ["Our DFT code, r²SCAN single point, 2 runs (8 atoms): 12 s (36 k-points) and 16 s (140 k-points) on 4 vCPUs (Intel Xeon).", "Our DFT code, r²SCAN single point with band energies (8 atoms, 36 k-points, bands at 96 k-points): 5 s on 16 vCPUs (AMD EPYC).", "Our DFT code, r²SCAN single point with band energies, 2 runs (8 atoms): 12 s (36 k-points, bands at 21 k-points) and 15 s (72 k-points, bands at 4 k-points) on 4 vCPUs (Intel Xeon).", "Our DFT code, HSE06 single point with band energies (8 atoms, 48 k-points, bands at 2 k-points): 2.4 min on 16 vCPUs (Intel Xeon).", "Our DFT code, r²SCAN DFPT Γ-point phonons, permittivity and Born charges with their ground state (8 atoms, 80 k-points, further k-points of its own for the field's response): 43 s on 16 vCPUs (AMD EPYC).", "pydefect, finite-size charge corrections, 46 runs: 1 to 5 s each on 4 vCPUs, summing to 2.0 min.", "Its runs, timed or not, include those on the perfect crystal, and any on an element, but not those behind its hull of competing phases."]}}